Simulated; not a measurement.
{"formula": "CeMo2SbO9", "space_group": "C2/c", "property": "electric field gradients and quadrupole couplings", "method": {"name": "r²SCAN+U (U = 1 eV on Ce and 2.7 eV on Mo)", "program": "dft", "known_error": "In our tests on 74 crystals, none a known magnet or with a U, 83 quadrupole couplings lay typically 10% from the measured ones, but small ones can be far off, and in four salts with nearly degenerate d orbitals Fe's Mössbauer splittings were mostly 1.6 to 3 times too large."}, "notes": ["The gradients are for atoms at rest. Vzz is the tensor's principal value of largest size. A coupling is the size of eQVzz/h, for the isotope's tabulated quadrupole moment Q (Stone, IAEA, INDC(NDS)-0833, 2021). A site's number counts its element's sites in the structure's order.", "Spin–orbit coupling is left out, which can move the gradients at and beside Ce and Sb. In our tests it moved some heavy elements' by next to nothing, and Bi's in Bi₂Se₃ by over half.", "The gradients are those of the magnetic state, whose order, uneven filling of the orbitals or slight distortion can give a site a gradient or an asymmetry that the structure's symmetry forbids. Where it makes a site's atoms differ, the largest is given. An NQR line leaves out the hyperfine field of that order, which would split it.", "The remaining notes are on the crystal's structure and ground state.", "In our tests on UO₂, CeO₂ and CeF₃, the gap in r²SCAN+U was about 1 to 3 eV too narrow (against the measured gaps in Chen and Kaltsoyannis, J. Phys. Chem. C 126, 11426, 2022; Lukens et al., Chemical Science, 2023; and Itoh et al., Journal of Luminescence, 2009).", "r²SCAN+U can choose the wrong magnetic order, or give one to a crystal that really has none."], "caution": "Some of these results are doubtful; see the notes after them.", "structure": {"cell": {"a": 13.158, "b": 14.568, "c": 10.949, "beta": 123.57}, "sites": [["Ce", "4e", 0, 0.124, 0.25], ["Ce", "4e", 0, 0.6754, 0.25], ["Mo", "8f", 0.1543, 0.1058, 0.0284], ["Mo", "8f", 0.2488, 0.186, 0.6984], ["Sb", "8f", 0.134, 0.4864, 0.5369], ["O", "8f", 0.0178, 0.443, 0.5986], ["O", "8f", 0.0773, 0.0181, 0.9027], ["O", "8f", 0.0848, 0.2107, 0.9424], ["O", "8f", 0.1224, 0.2634, 0.2796], ["O", "8f", 0.1438, 0.0874, 0.1808], ["O", "8f", 0.1431, 0.1609, 0.5137], ["O", "8f", 0.1831, 0.2637, 0.7582], ["O", "8f", 0.1918, 0.4076, 0.9292], ["O", "8f", 0.2049, 0.4209, 0.1971]], "relaxed_in": "r²SCAN+U (U = 1 eV on Ce and 2.7 eV on Mo)", "starting_structure": "a calculated one from the Materials Project"}, "values": {"sites": {"Ce1": {"Vzz_1e21_V_per_m2": null}, "Ce2": {"Vzz_1e21_V_per_m2": null}, "Mo1": {"Vzz_1e21_V_per_m2": 7.61, "asymmetry": 0.24, "isotope": "95Mo", "quadrupole_coupling_size_MHz": 4.05, "highest_NQR_line_MHz": 1.2}, "Mo2": {"Vzz_1e21_V_per_m2": 1.6, "asymmetry": 0.14, "isotope": "95Mo", "quadrupole_coupling_size_MHz": 0.852, "highest_NQR_line_MHz": 0.255}, "Sb": {"Vzz_1e21_V_per_m2": -40.1, "asymmetry": 0.06, "Vzz_axis": "at 38° to its shortest bond (to O)", "isotope": "121Sb", "quadrupole_coupling_size_MHz": 526, "highest_NQR_line_MHz": 158}, "O1": {"Vzz_1e21_V_per_m2": 6.82, "asymmetry": 0.78, "isotope": "17O", "quadrupole_coupling_size_MHz": 4.22, "highest_NQR_line_MHz": 1.16}, "O2": {"Vzz_1e21_V_per_m2": -2.17, "asymmetry": 0.98, "isotope": "17O", "quadrupole_coupling_size_MHz": 1.34, "highest_NQR_line_MHz": 0.356}, "O3": {"Vzz_1e21_V_per_m2": 2.49, "asymmetry": 0.3, "isotope": "17O", "quadrupole_coupling_size_MHz": 1.54, "highest_NQR_line_MHz": 0.455}, "O4": {"Vzz_1e21_V_per_m2": -2.19, "asymmetry": 0.81, "isotope": "17O", "quadrupole_coupling_size_MHz": 1.36, "highest_NQR_line_MHz": 0.37}, "O5": {"Vzz_1e21_V_per_m2": -2.96, "asymmetry": 0.81, "isotope": "17O", "quadrupole_coupling_size_MHz": 1.83, "highest_NQR_line_MHz": 0.499}, "O6": {"Vzz_1e21_V_per_m2": 2.38, "asymmetry": 0.55, "isotope": "17O", "quadrupole_coupling_size_MHz": 1.48, "highest_NQR_line_MHz": 0.42}, "O7": {"Vzz_1e21_V_per_m2": 1.92, "asymmetry": 0.94, "isotope": "17O", "quadrupole_coupling_size_MHz": 1.19, "highest_NQR_line_MHz": 0.318}, "O8": {"Vzz_1e21_V_per_m2": 3.8, "asymmetry": 0.47, "isotope": "17O", "quadrupole_coupling_size_MHz": 2.36, "highest_NQR_line_MHz": 0.679}, "O9": {"Vzz_1e21_V_per_m2": 8.85, "asymmetry": 0.08, "isotope": "17O", "quadrupole_coupling_size_MHz": 5.48, "highest_NQR_line_MHz": 1.64}}}, "ground_state": {"method": "r²SCAN+U", "program": "dft", "energy_above_hull_meV_per_atom": 11, "magnetic_order": "ferromagnetic", "kind_of_order_is_decided_in_this_method": false}, "notes_on_the_results": {"notes": ["In 10²¹ V/m², Vzz comes out as +4.59 (asymmetry 0.27) at Ce1 and +3.85 (asymmetry 0.37) at Ce2. That isn't given as a value, since the f shell may be partly filled, and this calculation can't be relied on for which of its orbitals are filled.", "Among the atoms of Sb, Vzz lies along 2 different directions.", "By Löwdin's projections, Sb's p orbital along the axis of Vzz holds 0.84 electrons, and the two across it 0.49 each on average. These counts move charge from anions to cations, so they compare only between sites with like neighbours, and to about 0.03 electron. In our tests such counts followed large changes of a gradient, but not always those of about 10%.", "Where the asymmetry is near 1, Vzz's sign and axis say little.", "The remaining notes are on the crystal's structure and ground state.", "The magnetic order is undecided, since the lowest states are too close to rank with confidence.", "The electrons with a U may settle in several states, and this is the lowest that a search found in this cell."]}, "run_times": {"this_property": ["r²SCAN+U single point with electric field gradients (52 atoms, 48 k-points, spin-polarised): 3.2 min on 16 vCPUs (AMD EPYC).", "r²SCAN+U single point (52 atoms, 48 k-points, spin-polarised): 3.4 min on 16 vCPUs (AMD EPYC).", "Together these used 1.8 vCPU-hours."]}}